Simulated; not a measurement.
{"formula": "Cu5MgCl12", "space_group": "C2/m", "property": "relaxed structure and formation energy", "method": {"name": "r²SCAN+U+rVV10 (U = 3 eV on Cu)", "program": "dft", "known_error": "On oxides, oxysalts and halides of mono- and divalent Cu in our tests, each left out of the fit of its elements' energies, it missed measured formation enthalpies by 0.02 eV per atom on average. Its competing phases and elements may have used any of our builds. Put on one zero, their energies agreed within 0.13 meV per atom in nine of ten, but about one magnetic run in fifty ended in another state."}, "notes": ["The hull is built from a list of measured and predicted phases of these elements, in the same method. Most of those were relaxed by a learned potential and then loosely by DFT, which in a few left the potential's cell as it was.", "The energies of the metals with a U, and of O₂, F₂ and Cl₂, each have a shift that is fitted to measured formation enthalpies.", "A label such as Cu1 counts that element's sites, in the structure's order.", "The formation energy is relative to Cu's fitted energy, hcp Mg and Cl₂'s fitted energy.", "Our list of phases has no other structure of this formula, so none was compared.", "In our tests on five chlorides and bromides, the gap in r²SCAN with a U was up to 1.5 eV too narrow.", "r²SCAN+U+rVV10 can choose the wrong magnetic order, or give one to a crystal that really has none."], "caution": "Some of these results are doubtful; see the notes after them.", "structure": {"cell": {"a": 6.601, "b": 10.027, "c": 11.81, "beta": 102.93}, "sites": [["Cu", "2a", 0, 0, 0], ["Cu", "4g", 0, 0.3329, 0], ["Cu", "4h", 0, 0.1678, 0.5], ["Mg", "2d", 0, 0.5, 0.5], ["Cl", "4i", 0.1009, 0, 0.3897], ["Cl", "4i", 0.3338, 0, 0.8815], ["Cl", "8j", 0.0816, 0.3249, 0.3774], ["Cl", "8j", 0.1678, 0.1666, 0.1174]], "relaxed_in": "r²SCAN+U+rVV10 (U = 3 eV on Cu)", "before_relaxation": {"source": "a calculated one from the Alexandria database", "space_group": "C2/m", "cell": {"a": 7.115, "b": 10.092, "c": 12.853, "beta": 93.46}, "sites": [["Cu", "2a", 0, 0, 0], ["Cu", "4g", 0, 0.3331, 0], ["Cu", "4h", 0, 0.1677, 0.5], ["Mg", "2d", 0, 0.5, 0.5], ["Cl", "4i", 0.1372, 0, 0.4074], ["Cl", "4i", 0.3844, 0, 0.8932], ["Cl", "8j", 0.0971, 0.3231, 0.3869], ["Cl", "8j", 0.1161, 0.1665, 0.1067]]}}, "values": {"formation_energy_eV_per_atom": -0.975, "energy_above_hull_meV_per_atom": 13, "band_gap_eV": 1.42, "density_g_per_cm3": 3.35, "volume_Å3_per_atom": 21.16, "magnetic_order": "antiferromagnetic", "kind_of_order_is_decided_in_this_method": true, "net_moment_μB_per_formula_unit": 0.0, "dimensions_of_bonding": 2, "is_polar": false, "nearest_neighbours_Å": {"Cu–Cl": 2.28, "Mg–Cl": 2.41}, "neighbours": {"Cu1, Cu2 and Cu3": "6 Cl (4 at 2.28 to 2.32 and 2 at 2.82 to 2.86 Å) [CuCl₆ octahedron, uneven bonds, angles 86 to 96°]", "Mg": "6 Cl (4 at 2.41 and 2 at 2.66 Å) [MgCl₆ octahedron, uneven bonds, angles 87 to 93°]", "Cl1": "2 Cu at 2.32 Å (93° apart) and 1 Mg at 2.66 Å", "Cl2 and Cl4": "3 Cu (2 at 2.29 to 2.30 and 1 at 2.84 to 2.86 Å, the nearest two 94° apart)", "Cl3": "2 Cu at 2.28 and 2.82 Å and 1 Mg at 2.41 Å"}, "shortest_distances_of_other_pairs_Å": {"Cu–Mg": 3.33, "Cu–Cu": 3.34}, "lowest_mixture_of_other_formulas": [{"formula": "CuCl2", "space_group": "C2/m", "share_of_atoms": 0.833, "formation_energy_eV_per_atom": -0.754, "structure_is_from": "the Materials Project"}, {"formula": "MgCl2", "space_group": "R-3m", "share_of_atoms": 0.167, "formation_energy_eV_per_atom": -2.155, "structure_is_from": "the Materials Project"}], "energy_above_that_mixture_meV_per_atom": 13}, "notes_on_the_results": {"notes": ["DFT reaches this structure both by itself and after a learned potential has taken the relaxation's first steps. No distortion of lower symmetry was looked for, except any that an order of spins or orbitals brings, so the crystal may be unstable against one.", "Through their 6 Cl, Cu1 and Cu2 each share edges with 6 Cu. Through its 6 Cl, Cu3 shares edges with 3 Cu and 3 Mg. Through its 6 Cl, Mg shares edges with 6 Cu.", "The strongest bonds, judged by their lengths, form layers, and the shortest contact between those is Cl–Cl at 3.61 Å.", "Occupations of the d shells' natural orbitals, out of 1 for each spin, with U = 3 eV on Cu: Cu1, majority 1.00 × 3, 0.99 × 2 and minority 1.00 × 3, 0.99, 0.46; Cu2, majority 1.00 × 3, 0.99 × 2 and minority 1.00 × 3, 0.99, 0.46; Cu3, majority 1.00 × 3, 0.99 × 2 and minority 1.00 × 3, 0.99, 0.45.", "The electrons with a U may settle in several states, and this is the lowest that a search found in this cell.", "Whether the band gap is direct is left open, since the calculated cell, of 36 atoms, is nearly 6 copies of a smaller one, whose bands it folds together."]}, "run_times": {"relaxation_and_ground_state": ["The learned potential PET-MAD, first guess at the structure, which DFT may not use (18 atoms): 17 s on 4 vCPUs (Intel Xeon).", "r²SCAN+U+rVV10 single point, 31 runs (spin-polarised): from 6 s to 27 s (both of those: 36 atoms, 12 k-points, light settings) on 16 vCPUs, summing to 7.7 min.", "r²SCAN+U+rVV10 single point, 13 runs (18 atoms, light settings): from 15 s (18 k-points) to 95 s (18 k-points, spin-polarised) on 4 vCPUs (Intel Xeon), summing to 8.1 min.", "r²SCAN+U+rVV10 search for the lowest filling of the orbitals, 2 runs (18 atoms, 9 k-points, spin-polarised, light settings): 93 s to 1.7 min each on 4 vCPUs (Intel Xeon).", "r²SCAN+U+rVV10 search for the lowest filling of the orbitals (36 atoms, 4 k-points, spin-polarised, light settings): 43 s on 16 vCPUs (Intel Xeon).", "r²SCAN+U+rVV10 relaxation, 6 runs (spin-polarised): from 6 s (18 atoms, 18 k-points, 2 steps) to 75 s (36 atoms, 64 k-points, 4 steps) on 16 vCPUs, summing to 3.3 min.", "r²SCAN+U+rVV10 single point with band energies, 2 runs (36 atoms, 64 k-points, spin-polarised): 2.4 min (bands at 37 k-points) and 2.8 min (bands at 63 k-points) on 16 vCPUs (Intel Xeon).", "Together these used 5.3 vCPU-hours."]}}